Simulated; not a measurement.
{"material": "amorphous SiO₂/largely crystalline HfO₂ with an oxide layer of 75% Be and 25% Ga", "family": "dipole layers between amorphous silica and largely crystalline hafnia", "design": {"dopant": "Ga", "codopant": "Be", "share": 75}, "added_cations_1e14_per_cm2": {"Be": 5.44, "Ga": 1.81}, "method": "Learned potentials made this structure. NEP89 quenched the two films, and PET-MAD relaxed them, and then, with every mass set to 25 u, melted the middle of the stack at 5000 K, held it at 3200 K for 4.5 ps, cooled it to 1400 K in 9 ps and then to 100 K, and relaxed it. r²SCAN at 500 eV (PAW, Γ point, dipole correction) then relaxed it for up to 12 steps, towards 0.12 eV/Å. Atoms tagged 0 stayed where the potentials put them, and those tagged 2 moved as one body. The undoped stacks' and crystalline oxides' values were calculated beforehand in the DFT code, with the same PAW files. A threshold shift is the vacuum step of a blank, which is the same stack with a layer of HfO₂, less this stack's.", "check_against_measurements": "This method missed its check: for six elements, differences between mean shifts were 0.32 V off, where 0.25 was allowed and predicting no change gives 0.44. That supports a large change's direction, and not its size. The other quantities are unchecked. No measured shift was compared for Be. No measured shift was compared for Ga.", "limits": "There is no silicon channel, gate metal or fixed charge, and the layer was put at the interface by hand. The potentials have no explicit long-range electrostatics. PET-MAD's energies favour large dipoles more than r²SCAN's do, so it probably exaggerates differences between layers. The slab's free faces can set its gap. The melt's height is fixed by an assumed volume for each oxide, which the added thickness mostly repeats.", "note": "This is one small glass. Its step scatters from glass to glass by 0.6 to 1.2 V, depending on the layer, so only the mean of many is a prediction. A state's shares are as the DFT code divides it among the atoms, and another division would give other shares.", "zero_of_the_shifts": "The blank only adds HfO₂ to HfO₂, which should shift nothing, yet its vacuum step lies 0.26 ± 0.05 V from that of the stack with no layer, for an unknown cause. So the zero of these shifts is unsure by about that much, and those from the blank were mostly more negative than the measured ones.", "threshold_shift_of_all_cells_V": {"mean": 0.144, "standard_error": 0.078, "cells": 127, "mean_from_the_stack_with_no_layer": 0.412}, "r2SCAN": {"vacuum_step_hafnia_less_silica_eV": -1.654, "slab_gap_eV": 4.113, "highest_filled_state_shares": {"O": 0.95, "Si": 0.02, "Hf": 0.01, "Ga": 0.0, "Be": 0.02}, "lowest_empty_state_shares": {"O": 0.42, "Si": 0.0, "Hf": 0.57, "Ga": 0.01, "Be": 0.0}, "threshold_shift_V": 0.315, "largest_force_left_eV_per_angstrom": 0.069, "dopants": {"Be": {"effective_coordination_number": 2.71, "oxygen_bond_angstrom": 1.529, "share_of_its_oxygens_on_Si": 0.53, "share_of_its_oxygens_on_Hf": 0.47}, "Ga": {"effective_coordination_number": 3.89, "oxygen_bond_angstrom": 1.868, "share_of_its_oxygens_on_Si": 0.38, "share_of_its_oxygens_on_Hf": 0.62}}, "Si_O_Si_bridges": 40, "oxygens_on_one_Si": 16, "O_O_bonds": 0}, "structure_from_the_learned_potentials": {"cell_angstrom": [10.5, 10.5, 28.0], "elements": "O Si O O O O Si O O O Si O O O Si O O Si O Si O Si O O O Si O Si Si O Si Si O O O O Si O O O O O Si O O O O O Si Si Si Si O O O O O O O O Si O O Si Si Si O O Si O Si O Hf O O O Hf Hf Hf O O O Hf Hf O O O Hf Hf O O Hf O O O O Hf O O Hf Hf Hf O O O O O O Hf O Hf O O O O O Hf O Hf Hf O Hf O Hf O O O O O O Hf O Hf O O O O O Hf Hf O O O O O O Ga Ga Be Be O O O Be Be O O O Be Be O", "tags": "10101111011001011011101010001011110111000010000100101010010000010110110022222221112212211212111112211222112221112121212121212121221122121211121111111111111111111", "positions_angstrom": [[10.114, 1.005, 14.71], [9.276, 6.598, 8.804], [4.074, 4.833, 14.501], [2.996, 5.014, 5.087], [7.534, 2.565, 10.967], [8.651, 6.169, 10.238], [1.068, 3.373, 12.317], [1.663, 7.374, 12.614], [1.563, 6.036, 6.818], [2.959, 3.917, 9.781], [2.21, 6.194, 11.648], [9.256, 2.443, 7.371], [2.486, 1.594, 8.811], [7.567, 7.147, 14.618], [8.118, 1.306, 7.26], [9.913, 10.134, 12.444], [5.463, 3.882, 12.246], [5.619, 5.34, 8.358], [2.458, 6.498, 10.099], [4.489, 9.948, 10.321], [7.862, 2.394, 13.978], [3.418, 9.474, 7.341], [5.452, 0.797, 10.377], [8.483, 7.932, 8.286], [3.123, 8.969, 14.094], [4.455, 5.193, 5.79], [5.246, 6.572, 5.427], [1.819, 4.564, 6.154], [6.19, 7.948, 14.693], [4.248, 5.209, 7.448], [8.37, 9.723, 12.206], [1.79, 2.865, 9.569], [2.338, 3.044, 13.259], [1.114, 2.45, 10.976], [0.328, 7.123, 8.75], [6.312, 6.429, 11.628], [1.79, 8.015, 14.106], [3.46, 10.084, 11.582], [0.644, 3.569, 8.658], [4.739, 2.2, 7.504], [10.146, 8.079, 6.376], [4.772, 8.794, 6.765], [7.978, 6.545, 11.647], [6.522, 4.073, 7.839], [7.016, 1.912, 6.226], [3.622, 9.763, 8.944], [6.17, 6.789, 7.886], [7.9, 10.412, 10.828], [5.922, 2.996, 6.748], [5.887, 7.631, 6.512], [7.041, 1.175, 10.263], [8.675, 8.676, 6.86], [1.184, 4.952, 11.922], [8.685, 10.321, 6.909], [5.375, 8.639, 10.569], [0.257, 4.085, 6.051], [2.465, 3.141, 6.676], [10.054, 3.083, 12.948], [2.119, 8.528, 7.194], [7.323, 1.287, 8.675], [10.026, 3.853, 7.505], [3.101, 0.407, 6.608], [5.366, 3.873, 5.488], [5.125, 5.267, 11.519], [0.922, 7.451, 7.257], [0.323, 10.425, 13.766], [8.289, 8.07, 12.013], [9.201, 5.213, 7.905], [3.288, 10.331, 13.167], [5.018, 5.288, 9.854], [3.167, 1.871, 7.356], [7.318, 8.254, 6.022], [9.727, 2.417, 21.384], [8.372, 9.421, 22.844], [3.122, 5.916, 22.854], [8.372, 5.916, 22.845], [9.74, 5.916, 21.377], [7.071, 4.164, 22.483], [9.74, 9.418, 21.375], [6.645, 4.532, 17.887], [5.202, 7.184, 15.772], [5.384, 2.532, 15.355], [1.825, 7.666, 22.484], [7.077, 7.667, 22.475], [9.038, 5.892, 19.288], [8.314, 0.681, 20.894], [5.922, 2.419, 22.912], [8.35, 7.745, 18.688], [5.336, 8.753, 17.434], [3.064, 4.159, 20.903], [4.476, 0.851, 13.711], [1.817, 0.669, 22.491], [4.273, 4.287, 17.198], [4.153, 9.341, 19.241], [4.427, 5.732, 19.276], [1.892, 2.374, 18.301], [2.441, 7.88, 18.97], [0.67, 2.417, 22.913], [5.593, 4.164, 21.099], [6.556, 0.868, 14.822], [3.182, 0.73, 18.75], [4.488, 5.917, 21.381], [0.344, 4.164, 21.101], [5.932, 5.922, 22.904], [6.193, 9.39, 15.62], [7.065, 9.503, 18.393], [3.076, 7.669, 20.899], [5.592, 0.671, 21.099], [4.476, 2.418, 21.39], [9.727, 7.46, 17.303], [0.163, 5.849, 16.545], [9.966, 0.694, 17.515], [5.933, 9.415, 22.905], [8.31, 5.33, 12.707], [5.603, 7.668, 21.087], [6.421, 7.139, 18.177], [7.07, 0.67, 22.482], [9.526, 2.391, 19.308], [4.487, 9.418, 21.383], [3.566, 5.882, 15.985], [3.113, 2.42, 22.872], [2.884, 4.367, 18.686], [8.314, 4.158, 20.895], [8.33, 4.058, 18.815], [0.68, 5.92, 22.908], [0.524, 8.959, 14.472], [3.121, 9.42, 22.855], [7.004, 2.319, 18.967], [0.344, 0.671, 21.1], [3.063, 0.68, 20.904], [5.588, 2.617, 17.457], [1.688, 6.069, 19.012], [1.819, 4.164, 22.49], [8.364, 2.419, 22.863], [3.524, 7.656, 17.39], [0.354, 7.668, 21.09], [1.616, 9.738, 18.502], [8.327, 7.669, 20.89], [8.124, 0.705, 18.56], [4.258, 3.085, 13.707], [7.22, 1.286, 16.705], [0.68, 9.414, 22.906], [9.526, 9.436, 19.239], [5.519, 8.251, 13.292], [3.773, 5.866, 12.12], [7.471, 10.238, 13.436], [0.161, 2.395, 17.779], [8.166, 3.398, 12.434], [5.624, 7.964, 11.852], [5.736, 5.726, 18.373], [9.833, 4.012, 17.343], [1.938, 4.869, 16.847], [1.788, 0.458, 13.319], [3.185, 5.338, 9.501], [0.124, 10.022, 18.28], [1.837, 6.861, 15.264], [4.249, 2.502, 19.192], [9.702, 5.522, 14.973], [9.409, 2.144, 14.073], [8.506, 6.037, 14.262], [4.572, 0.608, 17.372]]}, "structure_after_r2SCAN": {"cell_angstrom": [10.5, 10.5, 28.0], "elements": "O Si O O O O Si O O O Si O O O Si O O Si O Si O Si O O O Si O Si Si O Si Si O O O O Si O O O O O Si O O O O O Si Si Si Si O O O O O O O O Si O O Si Si Si O O Si O Si O Hf O O O Hf Hf Hf O O O Hf Hf O O O Hf Hf O O Hf O O O O Hf O O Hf Hf Hf O O O O O O Hf O Hf O O O O O Hf O Hf Hf O Hf O Hf O O O O O O Hf O Hf O O O O O Hf Hf O O O O O O Ga Ga Be Be O O O Be Be O O O Be Be O", "tags": "10101111011001011011101010001011110111000010000100101010010000010110110022222221112212211212111112211222112221112121212121212121221122121211121111111111111111111", "positions_angstrom": [[10.244, 1.023, 14.681], [9.276, 6.598, 8.804], [4.209, 4.817, 14.46], [2.996, 5.014, 5.087], [7.597, 2.514, 10.987], [8.666, 6.144, 10.228], [1.166, 3.402, 12.323], [1.737, 7.418, 12.606], [1.563, 6.036, 6.818], [2.982, 3.935, 9.716], [2.284, 6.237, 11.643], [9.256, 2.443, 7.371], [2.486, 1.594, 8.811], [7.656, 7.103, 14.555], [8.118, 1.306, 7.26], [10.048, 10.114, 12.418], [5.501, 3.876, 12.208], [5.619, 5.34, 8.358], [2.499, 6.528, 10.088], [4.54, 9.906, 10.296], [7.977, 2.4, 13.972], [3.418, 9.474, 7.341], [5.515, 0.744, 10.391], [8.483, 7.932, 8.286], [3.238, 8.948, 14.112], [4.455, 5.193, 5.79], [5.246, 6.572, 5.427], [1.819, 4.564, 6.154], [6.303, 7.945, 14.636], [4.248, 5.209, 7.448], [8.5, 9.709, 12.182], [1.811, 2.879, 9.552], [2.429, 3.052, 13.27], [1.191, 2.479, 10.986], [0.328, 7.123, 8.75], [6.379, 6.425, 11.634], [1.887, 8.022, 14.107], [3.55, 10.025, 11.587], [0.644, 3.569, 8.658], [4.739, 2.2, 7.504], [10.146, 8.079, 6.376], [4.772, 8.794, 6.765], [8.038, 6.538, 11.651], [6.522, 4.073, 7.839], [7.016, 1.912, 6.226], [3.622, 9.763, 8.944], [6.17, 6.789, 7.886], [7.992, 10.379, 10.804], [5.922, 2.996, 6.748], [5.887, 7.631, 6.512], [7.1, 1.134, 10.267], [8.675, 8.676, 6.86], [1.282, 4.98, 11.939], [8.685, 10.321, 6.909], [5.42, 8.585, 10.502], [0.257, 4.085, 6.051], [2.465, 3.141, 6.676], [10.154, 3.104, 12.942], [2.119, 8.528, 7.194], [7.323, 1.287, 8.675], [10.026, 3.853, 7.505], [3.101, 0.407, 6.608], [5.366, 3.873, 5.488], [5.179, 5.28, 11.513], [0.922, 7.451, 7.257], [0.44, 10.427, 13.75], [8.403, 8.056, 11.998], [9.201, 5.213, 7.905], [3.406, 10.297, 13.166], [5.056, 5.289, 9.859], [3.167, 1.871, 7.356], [7.318, 8.254, 6.022], [9.838, 2.376, 21.338], [8.483, 9.38, 22.798], [3.232, 5.876, 22.808], [8.483, 5.875, 22.8], [9.851, 5.875, 21.331], [7.181, 4.123, 22.437], [9.85, 9.377, 21.329], [6.77, 4.503, 17.868], [5.302, 7.183, 15.698], [5.506, 2.521, 15.331], [1.936, 7.626, 22.438], [7.188, 7.626, 22.429], [9.162, 5.851, 19.249], [8.424, 0.64, 20.848], [6.033, 2.378, 22.866], [8.474, 7.703, 18.639], [5.465, 8.724, 17.389], [3.174, 4.118, 20.857], [4.592, 0.825, 13.692], [1.928, 0.628, 22.445], [4.406, 4.282, 17.16], [4.282, 9.308, 19.195], [4.548, 5.702, 19.239], [2.017, 2.339, 18.252], [2.567, 7.832, 18.925], [0.78, 2.376, 22.867], [5.703, 4.124, 21.053], [6.68, 0.849, 14.796], [3.306, 0.688, 18.694], [4.598, 5.876, 21.335], [0.455, 4.124, 21.055], [6.043, 5.881, 22.858], [6.338, 9.366, 15.583], [7.199, 9.466, 18.335], [3.187, 7.628, 20.854], [5.702, 0.63, 21.053], [4.586, 2.377, 21.344], [9.84, 7.396, 17.249], [0.287, 5.807, 16.473], [10.11, 0.651, 17.471], [6.044, 9.375, 22.859], [8.388, 5.306, 12.685], [5.713, 7.628, 21.041], [6.542, 7.1, 18.128], [7.181, 0.629, 22.436], [9.661, 2.361, 19.257], [4.598, 9.378, 21.337], [3.687, 5.859, 15.944], [3.224, 2.379, 22.826], [2.998, 4.329, 18.636], [8.425, 4.117, 20.849], [8.458, 4.025, 18.771], [0.791, 5.88, 22.862], [0.636, 8.977, 14.491], [3.232, 9.379, 22.809], [7.143, 2.278, 18.913], [0.454, 0.63, 21.054], [3.173, 0.64, 20.858], [5.72, 2.605, 17.426], [1.808, 6.027, 18.976], [1.93, 4.123, 22.444], [8.475, 2.378, 22.817], [3.66, 7.604, 17.361], [0.465, 7.627, 21.045], [1.746, 9.696, 18.465], [8.438, 7.628, 20.844], [8.259, 0.662, 18.493], [4.355, 3.06, 13.695], [7.361, 1.252, 16.661], [0.79, 9.373, 22.86], [9.659, 9.387, 19.187], [5.647, 8.308, 13.239], [3.849, 5.927, 12.111], [7.627, 10.239, 13.421], [0.286, 2.357, 17.719], [8.27, 3.378, 12.415], [5.693, 7.957, 11.806], [5.847, 5.697, 18.326], [9.957, 3.975, 17.289], [2.064, 4.826, 16.8], [1.916, 0.444, 13.32], [3.189, 5.36, 9.478], [0.256, 9.977, 18.234], [1.938, 6.84, 15.237], [4.376, 2.46, 19.14], [9.809, 5.477, 14.911], [9.527, 2.165, 14.066], [8.603, 5.994, 14.21], [4.692, 0.57, 17.316]]}, "run_times": ["melt and quench of 2 cells with the learned potential PET-MAD, 64 runs (161 atoms): 1,880 to 5,848 s each on 4 vCPUs (AMD EPYC, Intel Xeon).", "r²SCAN relaxation, 127 runs (161 atoms): 128 to 845 s each on 16 vCPUs (AMD EPYC, Intel Xeon).", "HSE06 single point, 4 runs (161 atoms): 317 to 617 s each on 16 vCPUs (AMD EPYC)."]}